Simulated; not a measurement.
{"formula": "C", "crystal": "diamond", "space_group": "Fd-3m", "property": "how much a point defect lowers the lattice thermal conductivity", "of": {"defect": "Na on C's site", "site": "8a (0.125, 0.125, 0.125)", "charge": 1, "unpaired_electrons": 2, "guest's_distance_from_that_site_in_r²SCAN_Å": 0.02, "masses_amu": {"Na": 23.0, "C": 12.0}, "1e20_per_cm3_as_percent_of_the_atoms": 0.056}, "series": ["Defects on C's site in diamond, at a charge of +1, as scatterers of heat", "Na on C's site in diamond, at each charge, as a scatterer of heat", "Na on C's site in different crystals, at a charge of +1, as a scatterer of heat"], "method": {"programs": "VASP 6.6.1 for the forces, phono3py 4.13 for three-phonon scattering and the Boltzmann equation, FourPhonon 1.3 for four-phonon scattering, and our own scripts for the sum over the three lowest branches, isotope scattering (by Tamura's formula), relaxations, force constants and T-matrix", "steps": ["The defect's spin and starting structure were taken from a separate search of ours in VASP, among several structures. By that search's energies in r²SCAN, set against HSE06's band edges, this is its stable charge for Fermi levels from 0.11 to 1.6 eV above the valence-band top, in a gap of 5.3 eV.", "It was relaxed in r²SCAN in supercells of 64 and 216 sites, and from r²SCAN's structure in HSE06 and in PBEsol in 64, each at that method's own lattice constants, in a uniform background charge, with its spin held. Its distances and stretching constants are given for the large supercell in r²SCAN, and for the small one in the other two. ", "In each of those, force constants were calculated for the guest and its first neighbours, and for any far-moved or spin-bearing atoms and their neighbours, by moves of ±0.02 Å, with symmetry used for equivalent atoms. HSE06 and PBEsol take the change from the small supercell to the large one from r²SCAN. Further out, to about 7 Å, the change in the force constants comes from the defect's strain and the pure crystal's third-order constants.", "Each phonon's rate of scattering is the T-matrix's, which holds to all orders for one defect in an endless crystal (after Mingo and others, 2010). It's averaged over the defect's orientations, multiplied by the concentration, and added to the phonon's other rates. A rate that is given for a frequency is a weighted mean over the phonons within about 12% of it, each scaled to it as the fourth power (or within about 20% and as the square, for the pure crystal's). So near a sharp resonance it can be far from the rate at that very frequency. Mass and bonds interfere, so their separate parts don't add up to the whole. A resonance here is a frequency at which one scattering channel's phase shift rises through an odd multiple of π/2, where that channel scatters as strongly as it can. It may be sharp or very broad, and is counted only if the shift goes on by at least 0.1π before it falls back. The shifts are found with the crystal's spectrum smoothed over about 0.2% of its highest frequency, so a resonance that needs a sharper feature of that spectrum, such as a flat band's edge, isn't counted. In 200 tests on coarser grids of frequencies and wavevectors, 96% gave the same result within 3%. In the others the lowest resonance moved by up to 60%, or was found on only one grid.", "The pure crystal was relaxed in each method, at 0 K and with no thermal expansion. HSE06's was relaxed in r²SCAN with the hybrid's change in the forces and stress added, as found in a supercell of 64 atoms.", "Its harmonic force constants come from moving each atom by ±0.02 Å, in r²SCAN in a supercell of 216 atoms. HSE06's and PBEsol's are those, plus the method's own difference from r²SCAN in 64 atoms. Each supercell has one k-point, away from Γ, and a cutoff of 420 eV.", "Its third- and fourth-order constants were fitted to the forces in small, randomly shaken supercells, in r²SCAN and in PBEsol. HSE06 has no fit of its own. It takes r²SCAN's, with the third order multiplied by 1.06, the ratio of the two methods' cubic forces in one shaken supercell.", "The conductivity is the lattice's alone, with three-phonon, four-phonon and natural isotope scattering, and is a mean over directions unless one is named. Relaxation times were summed over a mesh of 29,791 wavevectors, except in the three lowest branches, which our own script summed over 6,000 distinct ones that crowd towards Γ. There the three- and four-phonon rates are interpolated, with the three-phonon ones near Γ calculated on meshes two and four times as fine. For longer waves than were calculated, both are taken to fall as the square of the frequency. What the full solution of the Boltzmann equation adds to the relaxation times' result was taken from a mesh of 9,261 wavevectors, and the tunnelling between branches was added."], "known_error": "This method missed our pass mark against measurements at 300 K. For 11 impurities that give few free carriers, r²SCAN's added thermal resistivity is typically off by a factor of 1.6, either way, where the mark was 1.5. The worst three are off by 2.5 to 3, and the conductivity itself typically by 22%. Of 21 pairs of their samples that differ clearly, 15 are in the right order. A twelfth impurity gave no result. It's much worse for dopants that give free carriers. For five in Si, 3C-SiC and GaN, the measured added resistivity is typically four times r²SCAN's, and can be far more, probably because the carriers' own scattering is left out. So these values aren't those of a crystal with that many free carriers. The change in the force constants is cut off beyond the nearest atoms, in every method alike. Against r²SCAN's own forces for a frozen sound wave, on ten dopants, that put the bonds' part of the scattering off by about 10% in the middle of the acoustic band, and by a typical factor of 1.5 (2.7 at worst) at the lowest frequencies tested, either way. Against published calculations of 12 defects, r²SCAN's added resistivity is within 40% for nine. For three shallow dopants it's about two to four times smaller than theirs, which we haven't explained."}, "results": {"r²SCAN": {"mean_conductivity_at_300_K_without_free_carriers_W_per_m_K": {"pure": 2250, "1e17 per cm³": 2230, "1e18 per cm³": 2100, "1e19 per cm³": 1460, "1e20 per cm³": 524, "1e21 per cm³": 148}, "defects_per_cm3_that_lower_it_by": {"a tenth": 1.6e+18, "half": 2.1e+19}, "with_1e20_defects_per_cm3": {"fall_at_300_K_percent": 77, "added_thermal_resistivity_at_300_K_m_K_per_kW": 1.5, "conductivity_at_300_K_with_part_of_the_scattering_W_per_m_K": {"the change of mass alone": 1200, "the change of the bonds alone": 532}, "other_conductivities_W_per_m_K": {"at 200 K": {"pure": 4770, "with_defects": 807}, "at 400 K": {"pure": 1540, "with_defects": 457}, "at 600 K": {"pure": 964, "with_defects": 393}, "with boundaries that limit free paths to 20 nm, at 300 K": {"pure": 77.9, "with_defects": 61.1}, "with boundaries that limit free paths to 100 nm, at 300 K": {"pure": 314, "with_defects": 162}, "with boundaries that limit free paths to 1000 nm, at 300 K": {"pure": 1220, "with_defects": 311}}, "below_which_half_of_the_heat_is_carried_by_relaxation_times_at_300_K": {"frequency_THz": {"pure": 14}, "free_path_nm": {"pure": 500}}, "mean_scattering_rates_of_phonons_at_300_K_per_ns": {"4 THz": {"by_the_defects": 3.6, "by_their_mass_alone": 0.038, "by_their_bonds_alone": 2.3, "in_the_pure_crystal": 4.3}, "6 THz": {"by_the_defects": 770, "by_their_mass_alone": 0.21, "by_their_bonds_alone": 34, "in_the_pure_crystal": 8.7}, "8 THz": {"by_the_defects": 50, "by_their_mass_alone": 0.8, "by_their_bonds_alone": 680, "in_the_pure_crystal": 13}, "12 THz": {"by_the_defects": 61, "by_their_mass_alone": 7.4, "by_their_bonds_alone": 70, "in_the_pure_crystal": 19}, "16 THz": {"by_the_defects": 140, "by_their_mass_alone": 49, "by_their_bonds_alone": 140, "in_the_pure_crystal": 21}, "24 THz": {"by_the_defects": 130, "by_their_mass_alone": 44, "by_their_bonds_alone": 120, "in_the_pure_crystal": 40}}}, "lowest_resonance": {"frequency_THz": 6.2}, "the_guest's_neighbours": [{"to": "4 C", "distance_Å": 1.92, "stretching_constant_eV_per_Å2": 16.4}], "C's_neighbours_in_the_pure_crystal": [{"to": "4 C", "distance_Å": 1.54, "stretching_constant_eV_per_Å2": 13.8}], "principal_stiffnesses_against_moving_that_atom_alone_eV_per_Å2": {"Na": [16.1, 17.5, 17.5], "C in the pure crystal": [46.2, 46.2, 46.2]}}, "HSE06": {"mean_conductivity_at_300_K_without_free_carriers_W_per_m_K": {"pure": 2510, "1e17 per cm³": 2490, "1e18 per cm³": 2330, "1e19 per cm³": 1610, "1e20 per cm³": 575, "1e21 per cm³": 161}, "defects_per_cm3_that_lower_it_by": {"a tenth": 1.5e+18, "half": 2e+19}, "with_1e20_defects_per_cm3": {"fall_at_300_K_percent": 77, "added_thermal_resistivity_at_300_K_m_K_per_kW": 1.3, "conductivity_at_300_K_with_part_of_the_scattering_W_per_m_K": {"the change of mass alone": 1370, "the change of the bonds alone": 587}, "other_conductivities_W_per_m_K": {"at 200 K": {"pure": 5440, "with_defects": 891}, "at 400 K": {"pure": 1700, "with_defects": 498}, "at 600 K": {"pure": 1060, "with_defects": 429}, "with boundaries that limit free paths to 20 nm, at 300 K": {"pure": 79.3, "with_defects": 62.5}, "with boundaries that limit free paths to 100 nm, at 300 K": {"pure": 323, "with_defects": 167}, "with boundaries that limit free paths to 1000 nm, at 300 K": {"pure": 1300, "with_defects": 327}}, "below_which_half_of_the_heat_is_carried_by_relaxation_times_at_300_K": {"frequency_THz": {"pure": 14}, "free_path_nm": {"pure": 580}}, "mean_scattering_rates_of_phonons_at_300_K_per_ns": {"4 THz": {"by_the_defects": 3.3, "by_their_mass_alone": 0.036, "by_their_bonds_alone": 2.1, "in_the_pure_crystal": 3.3}, "6 THz": {"by_the_defects": 700, "by_their_mass_alone": 0.2, "by_their_bonds_alone": 30, "in_the_pure_crystal": 6.9}, "8 THz": {"by_the_defects": 49, "by_their_mass_alone": 0.75, "by_their_bonds_alone": 700, "in_the_pure_crystal": 11}, "12 THz": {"by_the_defects": 58, "by_their_mass_alone": 6.8, "by_their_bonds_alone": 67, "in_the_pure_crystal": 17}, "16 THz": {"by_the_defects": 140, "by_their_mass_alone": 46, "by_their_bonds_alone": 140, "in_the_pure_crystal": 19}, "24 THz": {"by_the_defects": 130, "by_their_mass_alone": 43, "by_their_bonds_alone": 130, "in_the_pure_crystal": 38}}}, "lowest_resonance": {"frequency_THz": 6.2}, "the_guest's_neighbours": [{"to": "1 C", "distance_Å": 1.89, "stretching_constant_eV_per_Å2": 17.9}, {"to": "3 C", "distance_Å": 1.91, "stretching_constant_eV_per_Å2": 16.6}], "C's_neighbours_in_the_pure_crystal": [{"to": "4 C", "distance_Å": 1.53, "stretching_constant_eV_per_Å2": 15.6}], "principal_stiffnesses_against_moving_that_atom_alone_eV_per_Å2": {"Na": [16.2, 17.8, 17.9], "C in the pure crystal": [48.9, 48.9, 48.9]}}, "PBEsol": {"mean_conductivity_at_300_K_without_free_carriers_W_per_m_K": {"pure": 2220, "1e17 per cm³": 2200, "1e18 per cm³": 2060, "1e19 per cm³": 1440, "1e20 per cm³": 521, "1e21 per cm³": 142}, "defects_per_cm3_that_lower_it_by": {"a tenth": 1.5e+18, "half": 2.1e+19}, "with_1e20_defects_per_cm3": {"fall_at_300_K_percent": 77, "added_thermal_resistivity_at_300_K_m_K_per_kW": 1.5, "conductivity_at_300_K_with_part_of_the_scattering_W_per_m_K": {"the change of mass alone": 1220, "the change of the bonds alone": 527}, "other_conductivities_W_per_m_K": {"at 200 K": {"pure": 4770, "with_defects": 789}, "at 400 K": {"pure": 1510, "with_defects": 454}, "at 600 K": {"pure": 934, "with_defects": 387}, "with boundaries that limit free paths to 20 nm, at 300 K": {"pure": 79.5, "with_defects": 62.1}, "with boundaries that limit free paths to 100 nm, at 300 K": {"pure": 319, "with_defects": 164}, "with boundaries that limit free paths to 1000 nm, at 300 K": {"pure": 1210, "with_defects": 317}}, "below_which_half_of_the_heat_is_carried_by_relaxation_times_at_300_K": {"frequency_THz": {"pure": 14}, "free_path_nm": {"pure": 490}}, "mean_scattering_rates_of_phonons_at_300_K_per_ns": {"4 THz": {"by_the_defects": 6.3, "by_their_mass_alone": 0.04, "by_their_bonds_alone": 3.1, "in_the_pure_crystal": 4.1}, "6 THz": {"by_the_defects": 550, "by_their_mass_alone": 0.23, "by_their_bonds_alone": 160, "in_the_pure_crystal": 8.2}, "8 THz": {"by_the_defects": 33, "by_their_mass_alone": 0.86, "by_their_bonds_alone": 290, "in_the_pure_crystal": 13}, "12 THz": {"by_the_defects": 58, "by_their_mass_alone": 8.3, "by_their_bonds_alone": 62, "in_the_pure_crystal": 19}, "16 THz": {"by_the_defects": 150, "by_their_mass_alone": 51, "by_their_bonds_alone": 150, "in_the_pure_crystal": 22}, "24 THz": {"by_the_defects": 130, "by_their_mass_alone": 41, "by_their_bonds_alone": 120, "in_the_pure_crystal": 42}}}, "lowest_resonance": {"frequency_THz": 5.3}, "the_guest's_neighbours": [{"to": "1 C", "distance_Å": 1.9, "stretching_constant_eV_per_Å2": 17.2}, {"to": "3 C", "distance_Å": 1.91, "stretching_constant_eV_per_Å2": 16.0}], "C's_neighbours_in_the_pure_crystal": [{"to": "4 C", "distance_Å": 1.54, "stretching_constant_eV_per_Å2": 14.2}], "principal_stiffnesses_against_moving_that_atom_alone_eV_per_Å2": {"Na": [16.0, 16.4, 16.8], "C in the pure crystal": [45.1, 45.1, 45.1]}}}, "agreement": "At 300 K, 1e20 of these defects per cm³ lower the mean conductivity by 77% in r²SCAN, 77% in HSE06 and 77% in PBEsol. So the methods agree closely on the added resistivity, whose largest value is 1.09 times the smallest. Beside that of the C that it replaces, the guest's mean stiffness is 63% lower in r²SCAN, 65% lower in HSE06 and 64% lower in PBEsol. In every method the change of the bonds alone scatters more than that of mass. The lowest resonance is at 6.2 THz in r²SCAN, 6.2 THz in HSE06 and 5.3 THz in PBEsol.", "structure": {"host": {"cell_in_Å": {"r²SCAN": {"a": 3.561}, "HSE06": {"a": 3.543}, "PBEsol": {"a": 3.555}}, "sites_in_r²SCAN": [["C", "8a", 0.125, 0.125, 0.125]], "origin_choice": 2, "starting_structure": "a measured one from the Crystallography Open Database"}, "the_guest's_place_in_r²SCAN_as_fractions_of_the_cell": [0.127, 0.129, 0.129], "nearby_atoms_in_r²SCAN_in_Å_from_the_guest_with_x_along_a_and_y_in_the_plane_of_a_and_b": [["Na", 0.0, 0.0, 0.0], ["C", 1.1, -1.12, 1.09], ["C", -1.12, 1.1, 1.09], ["C", 1.1, 1.09, -1.13], ["C", -1.1, -1.11, -1.11], ["C", -0.02, 1.79, 1.79], ["C", 1.8, 1.79, -0.03], ["C", 1.8, -0.02, 1.79], ["C", -1.82, 0.0, 1.79], ["C", -1.82, 1.8, 0.0], ["C", -1.81, -1.82, -0.02], ["C", 1.8, 0.0, -1.82], ["C", 0.01, 1.8, -1.82], ["C", 0.01, -1.82, 1.79], ["C", 1.8, -1.82, 0.0], ["C", -0.01, -1.82, -1.82], ["C", -1.81, -0.02, -1.82]]}, "notes": {"on all the methods": ["These values are for this defect alone, spread at random, with no clusters or precipitates. The higher concentrations may be far more than the crystal can dissolve.", "A charged defect comes with free carriers or with other defects that balance its charge, and their own scattering is left out, as is any heat that carriers conduct. For a shallow dopant, the free carriers can scatter more than the dopant does.", "Scattering by the defect's spin, or by its hopping between equivalent distortions, is left out.", "In r²SCAN the defect has less symmetry in the small supercell than in the large one. So where HSE06 and PBEsol split neighbours or stiffnesses that are alike in r²SCAN, that's probably their small supercell's doing.", "Spin–orbit coupling is left out.", "In r²SCAN, the added resistivity at 1e20 per cm³ changes by 1% without the finest mesh of wavevectors, by relaxation times.", "The pure crystal's own force constants and scattering rates were calculated once beforehand, in 65 core-hours, which the runs below leave out.", "VASP prints its BRMIX warning once in a charged cell's first, rough run, since that starts from neutral atoms' density. That one is harmless."], "on PBEsol": ["Its highest filled level lies only 0.29 eV below the lowest empty one of that spin. The force constants are sensitive to that gap, and phonons may also scatter by exciting the electrons, which is left out."]}, "run_times": ["r²SCAN relaxation in VASP, 2 runs (64 to 216 atoms): 844 to 1,564 s each on 32 vCPUs (AMD EPYC).", "r²SCAN relaxation in VASP, 2 runs (64 atoms): 159 to 651 s each on 16 vCPUs (AMD EPYC).", "r²SCAN force constants in VASP (64 atoms): 1,791 s on 16 vCPUs (AMD EPYC).", "the change in the force constants, and the supercell's stability, 4 runs: 2 s each on 4 vCPUs (AMD EPYC).", "r²SCAN force constants in VASP, 6 runs (216 atoms): 832 to 1,901 s each on 32 vCPUs (AMD EPYC, Intel Xeon).", "the T-matrix, and the Boltzmann equation in phono3py, 3 runs: 387 to 448 s each on 16 vCPUs (AMD EPYC, Intel Xeon).", "the scattering's phase shifts, for any resonances, 3 runs: 89 to 118 s each on 16 vCPUs (Intel Xeon).", "HSE06 relaxation in VASP (64 atoms): 238 s on 16 vCPUs (Intel Xeon).", "HSE06 single point, with the orbitals' phases, in VASP (64 atoms): 134 s on 16 vCPUs (AMD EPYC).", "HSE06 force constants in VASP, 2 runs (64 atoms): 2,205 to 2,504 s each on 16 vCPUs (Intel Xeon).", "PBEsol relaxation in VASP (64 atoms): 92 s on 16 vCPUs (AMD EPYC).", "PBEsol force constants in VASP (64 atoms): 688 s on 16 vCPUs (AMD EPYC)."]}